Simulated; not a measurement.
{"formula": "SnS2", "space_group": "Fd-3m", "property": "point defect", "of": {"defect": "S on Sn's site"}, "method": {"name": "HSE06 supercell at one k-point, with the atoms held where r²SCAN left them after a search in PBEsol, and corrected for its size", "program": "VASP 6.6.1, with our DFT code for the band gap and the permittivities, and pydefect 0.10.1 for the correction", "known_error": "This sort of defect wasn't checked systematically, but donors' levels deeper than 0.1 eV were 0.3 eV from measured ones on average, and anion vacancies' 0.5 eV."}, "notes": ["Charges from +2 to 0 were calculated, in a supercell of 48 atoms whose images lie 10.4 Å apart. There, at one mean-value k-point, away from Γ, VASP relaxed ten defect structures with PBEsol, and then, with r²SCAN, the best at each charge that the defect held. A relaxation stops, often at its first step in the second functional, once it is predicted to gain under 4 meV more in the first or 8 meV in the second, and that gain is counted. One that runs out of steps may have up to 50 meV left. The size correction (after Kumagai and Oba) uses a static permittivity of 12.6.", "VASP then ran HSE06 on three of the defect's structures and on the perfect cell, with the atoms held. Those are the states that were stable in r²SCAN or might become so, and the hybrid hasn't tested any other charge. The valence-band top is the perfect cell's highest level, moved by r²SCAN's step from its k-point to the true top, and the gap of 2.1 eV is HSE06's by our DFT code. These values leave out spin–orbit coupling, which hardly changes the ground state's gap.", "Only the nearest neighbours are listed, so longer bonds may be left out.", "The remaining notes are on the crystal's structure and ground state.", "The gap in r²SCAN is typically 20 to 30% too narrow, by our tests."], "caution": "Some of these results are doubtful; see the notes after them.", "values": {"host_band_gap_eV": 2.08, "stable_charges": [1, 0], "further_charges_may_be_stable": true, "transition_levels": [{"charges": "+1/0", "above_valence_band_eV": 0.7, "below_conduction_band_eV": 1.37}]}, "structure": {"origin_choice": 2, "cell": {"a": 10.44}, "sites": [["Sn", "16c", 0, 0, 0], ["S", "32e", 0.2469, 0.2469, 0.2469]], "relaxed_in": "r²SCAN", "starting_structure": "a calculated one from the Materials Project"}, "ground_state": {"method": "r²SCAN", "program": "our DFT code", "energy_above_hull_meV_per_atom": 0, "magnetic_order": "none"}, "notes_on_the_results": {"notes": ["As the Fermi level rises through the gap, the defect's charge goes from +1 to 0. (+1/0) lies 0.70 eV above the valence-band top and 1.37 eV below the conduction-band bottom. No negative state was found to be stable in the gap.", "Counting from the valence-band top, the study from r²SCAN's energies, in the same gap, has (+1/0) at 0.43 eV. Not all of that study's levels are settled.", "At a charge of +1, with one unpaired electron and 70% of the atoms' spin on one S, it has 3 S at 2.08 to 2.15 Å, where Sn had 6 S at 2.58 Å (of which 3 S are now 2.99 to 3.20 Å away), and lies 0.6 Å off the site. At a charge of 0, it has 6 S at 2.46 to 2.50 Å, where Sn had 6 S at 2.58 Å.", "No run was made at a negative charge, since the search stops where PBEsol shows no level of the defect's own for more electrons, so such a state isn't ruled out.", "Another form of this crystal is 4 meV per atom lower, so this one may be unstable to a distortion that this supercell can't hold."]}, "run_times": {"this_property": ["Our DFT code, HSE06 single point (12 atoms, 3×3×3 k-mesh): 15 s on 16 vCPUs (AMD EPYC).", "Our DFT code, HSE06 single point with band energies (12 atoms, 3×3×3 k-mesh, bands at 1 k-point): 16 s on 16 vCPUs (AMD EPYC).", "Our DFT code, r²SCAN single point with band energies (12 atoms, 4×4×4 k-mesh, bands at 4 k-points): 7 s on 4 vCPUs (Intel Xeon 6975P-C).", "Our DFT code, r²SCAN DFPT Γ-point phonons, permittivity and Born charges with their ground state (12 atoms, 4×4×4 k-mesh, further k-points of its own for the field's response): 62 s on 4 vCPUs (Intel Xeon 6975P-C).", "pydefect, finite-size charge corrections, 10 runs: 2 to 3 s each on 4 vCPUs, summing to 23 s.", "Its runs, timed or not, include those on the perfect crystal, and the semilocal search for the defect's structures."]}}